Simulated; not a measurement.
{"formula": "ScHf3Mn8", "space_group": "Cm", "property": "plasma frequency and Fermi velocity", "method": {"name": "r²SCAN", "program": "The DFT code and BoltzTraP2 26.3.1", "known_error": "In our tests on 28 metals, its plasma frequencies missed the measured ones by 13% in the median and were mostly too high, most of all in the magnets Fe and FeSn, at 1.7 and 2.6 times the measured."}, "notes": ["BoltzTraP2 interpolated the bands from 322 irreducible k-points. The sums over the Fermi surface are at 300 K, without spin–orbit coupling. The plasma frequency is Drude's, unscreened. All electrons are taken to have one mean free path λ, which isn't calculated. Correlations that make electrons heavier are left out.", "These are the figures of the magnetic order that is given, and can change much with that order.", "The remaining notes are on the crystal's structure and ground state.", "r²SCAN can give a metal moments that are too large, or that the real one lacks, and can choose the wrong order.", "r²SCAN's large moments on Mn made several metals' volumes over 5% too large in our tests."], "caution": "The crystal's structure or ground state is in some doubt; see the notes after the results.", "values": {"plasma_frequency_eV": 2.08, "rms_fermi_velocity_1e5_m_per_s": 2.07, "resistivity_times_mean_free_path_1e-16_ohm_m2": 25.5, "lowest_plasma_frequency_eV": 1.84, "highest_plasma_frequency_eV": 2.25, "resistivity_times_mean_free_path_along_best_axis_1e-16_ohm_m2": 22.8, "resistivity_times_mean_free_path_along_worst_axis_1e-16_ohm_m2": 31.7, "spin_polarisation_of_current_percent": 29}, "structure": {"cell": {"a": 8.781, "b": 5.214, "c": 8.935, "beta": 109.5}, "sites": [["Sc", "2a", 0, 0, 0], ["Hf", "2a", 0.1221, 0, 0.3795], ["Hf", "2a", 0.4945, 0, 0.4994], ["Hf", "2a", 0.617, 0, 0.8738], ["Mn", "2a", 0.0428, 0, 0.6881], ["Mn", "2a", 0.3085, 0, 0.9381], ["Mn", "2a", 0.5759, 0, 0.1878], ["Mn", "2a", 0.8071, 0, 0.4375], ["Mn", "4b", 0.2938, 0.2497, 0.6895], ["Mn", "4b", 0.3259, 0.2509, 0.1864]], "relaxed_in": "r²SCAN", "starting_structure": "a calculated one from the Alexandria database"}, "ground_state": {"method": "r²SCAN", "program": "dft", "energy_above_hull_meV_per_atom": 36, "magnetic_order": "ferrimagnetic", "kind_of_order_is_decided_in_this_method": false}, "notes_on_the_results": {"notes": ["The plasma frequency is 2.25 eV along b, 2.11 at 9° from [101] and 1.84 at 10° from [10−1], with a root mean square of 2.08.", "The resistivity times λ is 22.8 × 10⁻¹⁶ Ω m² along b, 23.7 at 12° from [101] and 31.7 at 13° from [10−1], with a harmonic mean of 25.5.", "The mean plasma frequency is 1.67 eV for the majority spin and 1.24 eV for the minority spin, which add in squares. In these sums the two spins have 0.38 and 0.23 states per eV and atom, with root-mean-square velocities of 2.11 and 2.00 × 10⁵ m/s. With one relaxation time, the current's spin polarisation is 29%, in favour of the majority spin.", "The remaining notes are on the crystal's structure and ground state.", "The crystal's relaxation began in space group R3m with 12 atoms in the primitive cell, and didn't keep that symmetry.", "The magnetic order is undecided, since the lowest states are too close to rank with confidence."]}, "run_times": {"this_property": ["r²SCAN single point with band energies, 3 runs (12 atoms, 500 k-points, spin-polarised): from 91 s (bands at 115 k-points) to 3.2 min (bands at 322 k-points) on 16 vCPUs, summing to 6.8 min.", "BoltzTraP2, band interpolation and Boltzmann transport, 2 runs (12 atoms, 15 bands): 5 s (115 irreducible k-points) and 5 s (322 irreducible k-points) on 4 vCPUs (Intel Xeon).", "Together these used 1.8 vCPU-hours."]}}